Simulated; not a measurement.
{"formula": "Ag2Zn3", "space_group": "I4/mmm", "property": "electric field gradients and quadrupole couplings", "method": {"name": "r²SCAN", "program": "dft", "known_error": "In our tests on 74 crystals, 83 quadrupole couplings of various elements lay typically 10% from the measured ones, and within 25% four times in five, though small ones can be far off."}, "caution": "Some of these results are doubtful; see the notes after them.", "structure": {"cell": {"a": 2.942, "c": 17.611}, "sites": [["Ag", "4e", 0, 0, 0.3983], ["Zn", "2a", 0, 0, 0], ["Zn", "4e", 0, 0, 0.2043]], "relaxed_in": "r²SCAN", "starting_structure": "a calculated one from the Alexandria database"}, "values": {"sites": null}, "ground_state": {"method": "r²SCAN", "program": "dft", "energy_above_hull_meV_per_atom": 26, "magnetic_order": "none"}, "notes_on_the_results": {"notes": ["The gradients are for atoms at rest. Vzz is the tensor's principal value of largest size, in 10²¹ V/m², and η its asymmetry. C_Q is the size of eQVzz/h, for ⁶⁷Zn, which has spin 5/2 and Q = +122 mb (Stone, IAEA, INDC(NDS)-0833, 2021). A site's number counts its element's sites in the structure's order. None is given as a value, since a gradient at Zn didn't settle.", "The gradient at Zn1 didn't settle, since its Vzz of about −0.25 changes by 0.12 on a coarser mesh of k-points.", "At Zn2, Vzz = +0.37 along c and η = 0, so ⁶⁷Zn has C_Q = 1.08 MHz and its highest NQR line at 0.325 MHz. A coarser mesh of k-points changes it by 6%.", "Vzz at other sites: Ag +2.78.", "At another element's site that isn't called unsure, a coarser mesh of k-points may change the gradient by up to a quarter, or by 0.04 × 10²¹ V/m² where it is small."]}, "run_times": {"this_property": ["r²SCAN single point with electric field gradients, 2 runs (5 atoms): 13 s (2,700 k-points) and 64 s (5,400 k-points) on 4 vCPUs."]}}